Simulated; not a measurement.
{"formula": "La2TaIr3", "space_group": "R-3m", "property": "optical response and colour of a metal", "method": {"name": "r²SCAN", "program": "dft", "known_error": "In our tests on 21 metals, its reflectance near 633 nm missed the measured one by 4 percentage points in the median, but by 19 to 28 in copper, TiN and AuAl₂, and in an earlier test by 38 in VN."}, "notes": ["The spectrum is that of independent particles, without local fields or spin–orbit coupling. The free electrons' damping isn't calculated, but taken as 0.1 eV. The transitions between bands are smeared by 0.1 eV, and their lifetimes, which would smooth peaks and dips, are left out.", "A reflectance is a flat surface's at normal incidence, and the colour is that of its mirror reflection in daylight. They and ε are means over polarisations. The film is free-standing and has that mean ε, and the sunlight is AM1.5G. The sphere is far smaller than the wavelength, and a value for a range is a mean over photon energy. The dip is the lowest clear local minimum from 390 to 750 nm, and its place is only rough.", "r²SCAN misplaces the f levels of La, so the transitions from or to them are unreliable.", "The lowest plasmon is taken as the first energy at which ε₁ rises through zero with an ε₂ under 2, or under 5 if that zero is sharp. The strongest peak of energy loss can lie far higher. Over 8 eV ε₁ often grazes zero, so the plasmon can be many eV wide, and another zero could have counted. Its energy hasn't been tested against measurement."], "values": {"unscreened_plasma_energy_of_free_electrons_eV": 4.83, "least_unscreened_plasma_energy_over_polarisations_eV": 4.62, "polarisation_of_plasmon_and_onset": "along c", "lowest_plasmon_eV": 14.15, "interband_onset_eV": null, "reflectance_percent": {"450 nm": 52, "550 nm": 53, "633 nm": 52, "650 nm": 52}, "permittivity_at_633_nm": {"ε1": 6.8, "ε2": 23}, "dip_in_reflectance": {"wavelength_nm": 400, "reflectance_percent": 47}, "interband_ε2": {"0.5 eV": 41, "0.75 eV": 31, "1 eV": 24, "1.25 eV": 22, "1.5 eV": 21, "2 eV": 22, "3 eV": 16, "5 eV": 12}, "colour_CIELAB": {"L*": 78, "a*": -3, "b*": 1, "C*": 3}, "sunlight_absorbed_by_an_opaque_piece_percent": 44, "daylight_through_a_10_nm_film_percent": 19, "width_of_hyperbolic_range_eV": 0.0, "absorption_of_a_small_sphere_in_water_um2_per_um3": {"400 to 700 nm": 11, "700 to 1350 nm": 5.4}, "mean_interband_ε2_from_800_to_2500_nm": 27}, "structure": {"cell": {"a": 5.835, "c": 12.295}, "sites": [["La", "6c", 0, 0, 0.3744], ["Ta", "3a", 0, 0, 0], ["Ir", "9d", 0.5, 0, 0.5]], "relaxed_in": "r²SCAN", "starting_structure": "a guess, made by putting other elements into another crystal's structure, and relaxing or resizing it with learned potentials"}, "ground_state": {"method": "r²SCAN", "program": "dft", "energy_above_hull_meV_per_atom": 0, "magnetic_order": "none"}, "notes_on_the_results": {"notes": ["The free electrons' plasma energy is 4.83 eV (4.6 across c and 5.2 along c). The plasmon is given for light polarised along c, where the crystal conducts best. That polarisation's ε₁ first rises through zero at 1.31 eV, but with an ε₂ of 19 that is too damped to count as a plasmon. The lowest zero that is sharp, or has little loss, is the plasmon at 14.15 eV.", "Up to 8 eV, the mean ε₂ of the transitions between bands has a local peak of 21 at 3.4 eV. For light polarised along c, the ε₂ of the transitions between bands is already over 1 at 0.3 eV, the lowest energy that is looked at, so no onset is given. A clear window, in which it stays under 1 just above the plasmon, is looked for only where the plasmon lies under 5 eV.", "The absorption of a small sphere of it in water has no strong, clear peak between 0.5 and 5 eV, but rises to 47 μm² per μm³ by 5 eV. The sphere's plasmon needs ε₁ near −3.5 and a small ε₂.", "From 3.86 eV to 4.52 eV, ε₁ is negative for one polarisation and positive for another, and that is the widest of several such stretches. But to count as hyperbolic it has to be larger in size than ε₂ in both, and no such range is 0.05 eV wide. Within that stretch it comes nearest at 4.40 eV, where ε is −4.4 + 14i across c and 0.86 + 16i along c."]}, "run_times": {"this_property": ["r²SCAN single point with independent-particle optics (6 atoms, 8×8×8 k-mesh, 125 bands, k·p interpolation between the k-points): 69 s on 4 vCPUs (AMD EPYC)."]}}